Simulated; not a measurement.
{"formula": "Sr2CrF8", "space_group": "C2/m", "property": "Bader charges", "method": {"name": "r²SCAN+U (U = 1 eV on Cr), with Bader's analysis of the density", "program": "our DFT code", "known_error": "In our tests on over 100 crystals, our DFT code's and VASP's mean charges of an element differed by 0.01 e in the median, and by about 0.3 e at most, in perchlorates, where our DFT code's match a calculation with all the electrons."}, "notes": ["Sites are numbered by element in the order of the structure's list, and are given only where an element's atoms differ by 0.05 e or more.", "A Bader charge is not an oxidation state: in a salt it's usually smaller, and in an alloy it also counts how the atoms share the space.", "Our own script averages the atoms' charges, and gives any maximum of the density on a bond between two like atoms of a non-metal or metalloid to those atoms.", "The remaining notes are on the crystal's structure and ground state.", "In our tests on five chlorides and bromides, the gap in r²SCAN with a U was up to 1.5 eV too narrow. We have tested no fluoride, whose gap may be several eV too narrow.", "r²SCAN+U can choose the wrong magnetic order, or give one to a crystal that really has none."], "caution": "The crystal's structure or ground state is in some doubt; see the notes after the results.", "values": {"mean_charges_e": {"Sr": 1.74, "Cr": 2.35, "F": -0.73}, "charges_of_unlike_sites_e": {"F1": -0.64, "F2": -0.85, "F3": -0.72}, "mean_basin_volumes_Å3": {"Sr": 16.4, "Cr": 6.4, "F": 15.4}}, "structure": {"cell": {"a": 9.916, "b": 7.504, "c": 4.685, "beta": 110.28}, "sites": [["Sr", "4i", 0.3366, 0, 0.6396], ["Cr", "2a", 0, 0, 0], ["F", "4i", 0.1114, 0, 0.7732], ["F", "4i", 0.4062, 0, 0.1901], ["F", "8j", 0.12, 0.171, 0.2487]], "relaxed_in": "r²SCAN+U (U = 1 eV on Cr)", "starting_structure": "a calculated one from the Alexandria database"}, "ground_state": {"method": "r²SCAN+U", "program": "our DFT code", "energy_above_hull_meV_per_atom": 17, "magnetic_order": "ferromagnetic", "kind_of_order_is_decided_in_this_method": false}, "notes_on_the_results": {"notes": ["The remaining notes are on the crystal's structure and ground state.", "The magnetic order is undecided, since the lowest states are too close to rank with confidence.", "The gap depends on the order: in r²SCAN+U and on the same k-points, another state, with opposed spins and no net moment, has a gap that is 0.14 eV wider."]}, "run_times": {"this_property": ["Our DFT code, r²SCAN+U single point with Bader charges (11 atoms, 256 k-points, spin-polarised): 22 s on 16 vCPUs (AMD EPYC)."]}}